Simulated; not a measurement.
{"formula": "AgCdInS3", "space_group": "Cm", "property": "surface energy and band edges", "of": {"face": "(0 1 0)", "termination": "AgCdInS3, with AgCdInS3 at 2.04 Å beneath it as cut"}, "method": {"name": "r²SCAN+rVV10 on a slab, with HSE06 for the band edges that are marked so", "program": "dft", "known_error": "In our tests on ten faces, ionisation energies were on average 0.4 eV off in HSE06 and 0.8 in r²SCAN, and up to 1.1 and 1.7 too low (MgO), and seven faces' affinities 0.3 and 0.4 eV off on average, and up to 0.9 and 1.2; the surface energy is untested."}, "notes": ["The cut breaks 2.8 Ag–S (2.53 Å), 2.8 Cd–S (2.53 Å) and 2.8 In–S (2.52 Å) bonds per nm², for the two new faces together.", "The slab is bare and stoichiometric. A learned potential (PET-OMat) chose its cut and starting positions, from which r²SCAN+rVV10 relaxed it, with its middle held. A reconstruction may have been missed.", "The remaining notes are on the crystal's structure and ground state.", "r²SCAN+rVV10 puts Cu's and Ag's filled d levels too high, so such a compound's gap is typically 0.6 to 1.1 eV too narrow, and can close."], "structure": {"cell": {"a": 13.647, "b": 4.076, "c": 5.87, "beta": 115.59}, "sites": [["Ag", "2a", 0, 0, 0], ["Cd", "2a", 0.3358, 0, 0.3373], ["In", "2a", 0.6627, 0, 0.6511], ["S", "2a", 0.167, 0, 0.9073], ["S", "2a", 0.5004, 0, 0.2547], ["S", "2a", 0.829, 0, 0.5848]], "relaxed_in": "r²SCAN+rVV10", "starting_structure": "a calculated one, made by putting other elements into a structure from the Materials Project or the Crystallography Open Database and relaxing it with the learned potential PET-OMat", "slab": {"atoms": 54, "thickness_A": 18.3, "surface_cell": {"a": 5.87, "b": 12.31, "gamma": 90.1}}}, "values": {"surface_energy_J_per_m2": 0.54, "ionisation_energy_eV": 5.64, "electron_affinity_eV": 5.08, "ionisation_energy_hse06_eV": 6.08, "electron_affinity_hse06_eV": 4.83, "gap_at_face_eV": 0.56, "tensile_surface_stress_averaged_over_directions_N_per_m": 0.4, "outer_atoms_move_out_from_slab_middle_A": {"Ag": -0.6, "S": {"least": 0.03, "greatest": 0.46}, "Cd": -0.48, "In": -0.49}}, "ground_state": {"method": "r²SCAN+rVV10", "program": "dft", "energy_above_hull_meV_per_atom": 20, "magnetic_order": "none"}, "run_times": {"this_property": ["The learned potential PET-OMat, first guess at the structure, which DFT may not use (6 atoms): 11 s on 4 vCPUs (Intel Xeon).", "The learned potential PET-OMat, screening and relaxations of candidate slabs, 5 runs (at most 128 atoms): from 38 s (1 face) to 3.0 min (15 faces) on 16 vCPUs, summing to 6.0 min.", "r²SCAN+rVV10 relaxation in a fixed cell (36 atoms, 8 k-points, cell with vacuum, 5 steps): 1.9 min on 4 vCPUs (Intel Xeon 6975P-C).", "r²SCAN+rVV10 relaxation in a fixed cell (54 atoms, 8 k-points, cell with vacuum, 5 steps): 74 s on 16 vCPUs (AMD EPYC).", "r²SCAN+rVV10 single point, 7 runs: from 9 s (6 atoms, 196 k-points) to 2.2 min (24 atoms, 140 k-points, cell with vacuum) on 4 vCPUs, summing to 6.7 min.", "r²SCAN+rVV10 single point, 7 runs: from 8 s (12 atoms, 112 k-points) to 2.9 min (48 atoms, 56 k-points, cell with vacuum) on 16 vCPUs (AMD EPYC), summing to 7.3 min.", "r²SCAN+rVV10 single point (48 atoms, 16 k-points, cell with vacuum): 5 s on one H100 GPU.", "r²SCAN+rVV10 single point with band energies (54 atoms, 15 k-points, bands at 22 k-points, cell with vacuum): 2.7 min on 16 vCPUs (AMD EPYC).", "r²SCAN+rVV10 single point with band energies (6 atoms, 135 k-points, bands at 1 k-point): 8 s on 4 vCPUs (Intel Xeon 6975P-C).", "HSE06 single point with band energies (6 atoms, 135 k-points, bands at 1 k-point): 31 s on 16 vCPUs (Intel Xeon).", "r²SCAN+rVV10 single point with band energies (6 atoms, 135 k-points, bands at 1 k-point): 11 s on 4 vCPUs (Intel Xeon).", "r²SCAN+rVV10 single point, 12 runs: from 7 s (12 atoms, 112 k-points) to 9.2 min (72 atoms, 50 k-points, cell with vacuum) on 16 vCPUs, summing to 26 min.", "r²SCAN+rVV10 single point (6 atoms, 180 k-points): 20 s on 4 vCPUs (Intel Xeon).", "HSE06 single point (36 atoms, 6 k-points, cell with vacuum): 66 s on 16 vCPUs (AMD EPYC).", "Together these used 13 vCPU-hours and 5 s of an H100.", "These runs were for 7 cuts of its faces together."]}}